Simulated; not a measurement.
{"formula": "C5H5NO4S", "space_group": "P2_12_12_1", "property": "band gap", "method": {"name": "HSE06, without phonons or spin–orbit coupling, but for the values that name the coupling", "program": "dft", "known_error": "In our tests on crystals of molecules or rare-gas atoms, HSE06's gap was 2 to 4.6 eV narrower than our G₀W₀'s and 3.8 narrower than one measured band gap, though 0.3 above one edge of absorption."}, "notes": ["Coordinates of k are in the reciprocal axes of the conventional cell."], "values": {"band_gap_eV": 5.17, "gap_type": "direct", "valence_top_at": "Γ", "conduction_bottom_at": "Γ", "least_direct_gap_eV": 5.17, "band_gap_with_spin_orbit_eV": 5.17}, "structure": {"cell": {"a": 6.674, "b": 8.513, "c": 10.611}, "sites": [["C", "4a", 0.0003, 0.0918, 0.3869], ["C", "4a", 0.047, 0.6506, 0.2338], ["C", "4a", 0.1547, 0.5766, 0.0245], ["C", "4a", 0.1537, 0.3867, 0.5592], ["C", "4a", 0.2416, 0.6889, 0.2618], ["H", "4a", -0.0299, 0.2997, 0.7011], ["H", "4a", 0.0277, 0.3997, 0.4962], ["H", "4a", 0.1235, 0.5339, 0.9306], ["H", "4a", 0.2037, 0.014, 0.5008], ["H", "4a", 0.2127, 0.2636, 0.8522], ["O", "4a", 0.0471, 0.2405, 0.0419], ["O", "4a", 0.1873, 0.056, 0.4121], ["O", "4a", 0.2213, 0.7031, 0.7166], ["O", "4a", 0.2442, 0.0303, 0.1375], ["N", "4a", 0.1139, 0.332, 0.6755], ["S", "4a", 0.146, 0.1844, 0.1546]], "relaxed_in": "r²SCAN+rVV10", "starting_structure": "a measured one from the Crystallography Open Database"}, "ground_state": {"method": "r²SCAN+rVV10", "program": "dft", "energy_above_hull_meV_per_atom": 194, "band_gap_eV": 4.19, "magnetic_order": "none"}, "notes_on_the_results": {"notes": ["The valence bands are as high at a point near k = (0, 0.17, 0), to within 0.01 eV.", "Spin–orbit coupling doesn't change the gap in r²SCAN on this structure, and so is taken not to change HSE06's.", "The remaining notes are on the crystal's structure and ground state.", "Its volume ends 5% smaller than in the measured structure from which it began. The calculation leaves out thermal and zero-point expansion."]}, "run_times": {"this_property": ["HSE06 single point with band energies (64 atoms, 12 k-points, bands at 7 k-points): 32 s on 16 vCPUs (AMD EPYC).", "r²SCAN single point, 2 runs (64 atoms): 19 s (24 k-points) and 44 s (72 k-points) on 16 vCPUs (Intel Xeon).", "r²SCAN single point with band energies, 2 runs (64 atoms, 24 k-points): 20 s (bands at 54 k-points) and 38 s (bands at 19 k-points) on 16 vCPUs.", "r²SCAN+SOC single point with band energies (64 atoms, 24 k-points, with a search for the band edges over many further k-points): 4.7 min on 16 vCPUs (Intel Xeon).", "Together these used 1.9 vCPU-hours.", "Of these, the runs added for a study of the band edges with spin–orbit coupling (methods run: r²SCAN, r²SCAN+SOC) used 1.8 vCPU-hours.", "A calculation may also rest on runs that weren't added for it."]}}